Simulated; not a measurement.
{"title": "On β-ZrF₄(100) with one added ZrF₄ unit, one Zr atom takes 1 NH₃", "sort": "ligand addition", "process": "A model of a step in thermal atomic layer etching. Materials and reagents are varied systematically, so this pair needn't be a known or workable etch.", "surface": "β-ZrF₄(100) with one added ZrF₄ unit. The reacting atom is the added Zr. As prepared it has 6 F as neighbours, of which 2 F are terminal. But the starting surface here is a rebuilt form that a search found, 0.06 eV below the prepared one in r²SCAN+rVV10, in which the Zr atom has 6 F as neighbours.", "notation": "Each energy is that of its equation's right side less the left, so it's negative where energy is released. What isn't in square brackets is a gas.", "series": [{"series": "On fluorides and fluorinated surfaces, a metal atom takes 1 NH₃", "what_changes": "the surface", "here": "β-ZrF₄(100) with one added ZrF₄ unit"}, {"series": "On surfaces of ZrF₄, a metal atom takes 1 NH₃", "what_changes": "the face or the site", "here": "β-ZrF₄(100) with one added ZrF₄ unit"}, {"series": "On β-ZrF₄(100) with one added ZrF₄ unit, one Zr atom takes 1 of a neutral base", "what_changes": "the ligand", "here": "NH₃"}, {"series": "On β-ZrF₄(100) with one added ZrF₄ unit, one Zr atom takes one NH₃ after another", "what_changes": "their number", "here": 1}], "method": {"slab": "The slab was cut from the crystal, at r²SCAN+rVV10's lattice, as a stoichiometric and nonpolar one whose ending the learned potential PET-MAD chose. Both its sides were relaxed in r²SCAN+rVV10 before its lowest atoms were held. One formula unit was then put on top, in the lowest place that the potential found, as a model of a rough surface. A search with that potential then led to a lower form of its top, which DFT confirmed and relaxed. For this record DFT relaxed all but the 54 held atoms of the slab's 165 (Zr₃₃F₁₃₂), in a periodic cell of 12.59 by 12.59 Å at 75° (1.54 nm²) that is 35 Å high.", "dft": "Plane-wave PAW DFT in our DFT code, with a cutoff of 570 eV (around which the plane waves fade out), the Γ point alone, Gaussian smearing of 0.02 eV and a dipole correction. Each gas is one molecule in a box, at the same cutoff. Structures were converged on r²SCAN+rVV10's own forces, to 0.03 eV/Å unless a doubt says otherwise, by our optimiser, in which a learned potential only chooses the next point. Each energy is then a single point with a search for lower electronic states, magnetic ones included. The values in HSE06-D3(BJ), rev-vdW-DF2, RPBE and ωB97M-V are such single points on r²SCAN+rVV10's structures, and not those methods' own minima or saddles. RPBE has no dispersion term, so can put a state that dispersion binds, as it does a large adsorbed molecule, far too high.", "search": "Each changed surface was searched with the potential PET-MAD-S 1.6, learned from r²SCAN without spin, with D3(BJ) added, in 192 to 480 relaxations from random starts, short hot dynamics, ligands placed anew and hops of anions. Only forms in which every ligand is whole and bonded to the reacting atom, and no other metal atom has moved by over 1.6 Å, were counted. Those counts include a deeper search, from new starts and with more moves of anions, for the surface without its Zr atom and 4 F. The vacancy was also searched without the limit on moves, which gained 0.1 eV at most. More starts were then made from these states' forms and their relatives' (with other ligands, or more or fewer, on this slab or a like one), and most were first relaxed and ranked with a second learned potential. Such a start led DFT to the given form of [the starting surface]. This record's counts and times leave out that ranking, and the starts that weren't kept. Molecules' shapes and spins were searched with the learned potential OrbMol-v2. DFT relaxed the lowest one or few of each, and its own lowest is given. A lower form may exist.", "crystal": "The bulk crystal is ZrF₄ in the space group C2/c, relaxed in r²SCAN+rVV10, with a 3×3×4 mesh of k-points."}, "known_errors": ["This sort of step hasn't been checked against measurements on surfaces.", "A search with twice the effort and another seed led DFT to a form of one of the changed surfaces over 0.1 eV lower in 11 of 46 repeated cases (by up to 1.33 eV). Those repeats were made without any deeper search. On halides, slabs with 1.5 to 2.1 times the atoms changed 12 cases' energies by 0.076 eV on average (2.1% of their mean size), and by at most 0.22. VASP, on the same structures and where it found the same total moments, changed 26 cases' energies by 0.035 eV on average (1.3% of their mean size), and by at most 0.18. A finer k-mesh changed 24 cases' energies by 0.007 eV on average (0.2% of their mean size), and by at most 0.08.", "With two or more ligands on the atom, one search alone can miss a far lower form. ", "Molecules and crystals passed our check of the changes between like cases, against measured or tabulated enthalpies, which include the vibrations that these energies lack. r²SCAN+rVV10's mean errors, with their shares of the enthalpies' mean size, were 0.17 eV (5%) for 19 sublimations of halides, 0.10 eV (9%) for 13 gaseous dimers and adducts, 0.31 eV (33%) for 9 gas reactions that each exchange two to four F for Cl (half of it from InF₃ alone) and 0.33 eV (35%) for 4 reactions that form gaseous acetylacetonates. In the first two groups its values mostly lie above the enthalpies. On r²SCAN+rVV10's structures the four shares were 4, 8, 50 and 52% in HSE06-D3(BJ); 11, 10, 39 and 46% in rev-vdW-DF2; 43, 42, 41 and 53% in RPBE; 4, 5, 35 and 24% in ωB97M-V.", "Energies are electronic ones, extrapolated to no smearing, with no zero-point, thermal or entropy terms and no spin–orbit coupling. They hold for this slab and coverage, and the slab's size wasn't varied for this case.", "These are differences between minima. No barrier was calculated, nor any decomposition of the ligands, and each gas is the one written molecule, though some would condense or form larger ones."], "values": [{"quantity": "energy to take up the last ligand", "definition": "[the starting surface] + NH₃ → [the surface with 1 NH₃ on its Zr atom]", "eV": {"r²SCAN+rVV10": -1.56, "HSE06-D3(BJ)": -1.63, "rev-vdW-DF2": -1.51, "RPBE": -1.32, "ωB97M-V": -1.49}, "agreement": "The 4 methods with dispersion agree on the sign, and span 0.14 eV, or 9% of r²SCAN+rVV10's value. RPBE, without dispersion, has the same sign as r²SCAN+rVV10."}, {"quantity": "energy for the atom to leave with its ligands", "definition": "[the surface with 1 NH₃ on its Zr atom] → [the surface without its Zr atom and 4 F] + ZrF₄(NH₃)", "eV": {"r²SCAN+rVV10": 2.6, "HSE06-D3(BJ)": 2.16, "rev-vdW-DF2": 1.78, "RPBE": -0.24, "ωB97M-V": 2.56}, "agreement": "The 4 methods with dispersion agree on the sign, and span 0.82 eV, or 32% of r²SCAN+rVV10's value. RPBE, without dispersion, has the opposite sign to r²SCAN+rVV10."}, {"quantity": "energy for the atom to leave as its plain halide", "definition": "[the starting surface] → [the surface without its Zr atom and 4 F] + ZrF₄", "eV": {"r²SCAN+rVV10": 2.1, "HSE06-D3(BJ)": 1.54, "rev-vdW-DF2": 1.21, "RPBE": -0.87, "ωB97M-V": 2.12}, "agreement": "The 4 methods with dispersion agree on the sign, and span 0.91 eV, or 43% of r²SCAN+rVV10's value. RPBE, without dispersion, has the opposite sign to r²SCAN+rVV10."}, {"quantity": "energy of the whole removal from this site", "definition": "[the starting surface] + NH₃ → [the surface without its Zr atom and 4 F] + ZrF₄(NH₃)", "eV": {"r²SCAN+rVV10": 1.04, "HSE06-D3(BJ)": 0.54, "rev-vdW-DF2": 0.28, "RPBE": -1.55, "ωB97M-V": 1.07}, "agreement": "The 4 methods with dispersion agree on the sign, and span 0.79 eV, or 76% of r²SCAN+rVV10's value. RPBE, without dispersion, has the opposite sign to r²SCAN+rVV10."}, {"quantity": "energy of the whole removal from the bulk crystal", "definition": "[one Zr atom's share of the bulk crystal] + NH₃ → ZrF₄(NH₃)", "eV": {"r²SCAN+rVV10": 1.53, "HSE06-D3(BJ)": 1.29, "rev-vdW-DF2": 0.96, "RPBE": -0.31, "ωB97M-V": 1.57}, "agreement": "The 4 methods with dispersion agree on the sign, and span 0.61 eV, or 40% of r²SCAN+rVV10's value. RPBE, without dispersion, has the opposite sign to r²SCAN+rVV10."}], "notes": ["HSE06-D3(BJ), rev-vdW-DF2 and above all RPBE put the prepared surface below the rebuilt one, which shifts their values wherever only one side is rebuilt.", "With 1 NH₃, 1 of the surface's own F has gone to a new site, and that state's energy includes this, on which the methods can differ much."], "states": {"about": "All of these are r²SCAN+rVV10's, unless a key names another method. An atom's number is its place in the cell, and a bonded neighbour is any atom within about 1.3 times the sum of the covalent radii. A slab's gap and edges are those of the whole thin slab at its k-points, surface states and underside included, so they aren't the material's own. Where a molecule has no bound empty level, its LUMO is a state of its box. The dipole is the whole cell's, and is positive where its positive end is on top. Numbers differ from state to state. Positions are those of the reacting atom, its ligands and their bonded neighbours, or of the atoms around a vacancy, with the vacuum along +z.", "each": [{"state": "the starting surface", "formula": "Zr₃₃F₁₃₂", "other_starts_relaxed_by_dft_lie_higher_by_eV": [0.06], "bonded_neighbours_Å": {"Zr161": "F164 1.88, F146 2.00, F165 2.04, F162 2.07, F141 2.07, F163 2.08"}, "bonds_that_tie_it_to_the_surface_Å": {"Zr161": [2.0, 2.04, 2.07, 2.07, 2.08]}, "bader_charges_e": {"Zr161": 2.88}, "gap_eV": {"r²SCAN+rVV10": 5.35, "HSE06-D3(BJ)": 6.89}, "band_edges_from_the_vacuum_eV": {"r²SCAN+rVV10": {"highest_filled": -10.2, "lowest_empty": -4.84}, "HSE06-D3(BJ)": {"highest_filled": -11.37, "lowest_empty": -4.48}}, "dipole_e_Å": 0.36, "positions_Å": "F141 9.02 8.54 17.37; F146 10.94 7.50 18.76; Zr161 9.47 8.69 19.39; F162 7.69 9.72 19.18; F163 10.50 10.39 18.79; F164 9.75 8.88 21.24; F165 8.31 7.00 19.41"}, {"state": "the surface with 1 NH₃ on its Zr atom", "formula": "Zr₃₃NH₃F₁₃₂", "other_starts_relaxed_by_dft_lie_higher_by_eV": [0.0, 0.06, 0.06], "bonded_neighbours_Å": {"Zr161": "F164 1.89, F162 1.98, F146 2.02, F165 2.05, F141 2.10, N166 2.32"}, "bonds_that_tie_it_to_the_surface_Å": {"Zr161": [1.98, 2.02, 2.05, 2.1]}, "ligands'_bonds_to_metal_atoms_Å": ["NH₃: N166–Zr161 2.32"], "rise_from_its_starting_place_Å": 0.3, "bader_charges_e": {"Zr161": 2.83, "N166": -1.2, "sum over the ligands": 0.14}, "gap_eV": {"r²SCAN+rVV10": 5.45, "HSE06-D3(BJ)": 6.79}, "band_edges_from_the_vacuum_eV": {"r²SCAN+rVV10": {"highest_filled": -9.78, "lowest_empty": -4.33}, "HSE06-D3(BJ)": {"highest_filled": -10.76, "lowest_empty": -3.97}}, "dipole_e_Å": 0.8, "positions_Å": "F141 7.60 9.54 19.26; F146 10.65 7.46 18.56; Zr161 9.44 8.62 19.69; F162 9.88 10.11 18.47; F164 9.10 8.64 21.55; F165 8.27 6.96 19.36; N166 11.52 9.27 20.49; H167 11.60 9.21 21.50; H168 11.72 10.23 20.21; H169 12.26 8.70 20.07"}, {"state": "NH₃", "formula": "NH₃", "bader_charges_e": {"N1": -1.05}}, {"state": "the surface without its Zr atom and 4 F", "formula": "Zr₃₂F₁₂₈", "other_starts_relaxed_by_dft_lie_higher_by_eV": [0.28], "bonded_neighbours_Å": {"F141": "Zr21 1.88", "F160": "Zr23 1.87", "Zr21": "F141 1.88, F142 1.91, F114 2.12, F111 2.14, F127 2.17, F110 2.21, F128 2.25", "Zr30": "F147 1.87, F128 2.02, F117 2.04, F134 2.04, F139 2.05, F109 2.12", "Zr26": "F148 1.87, F118 2.07, F122 2.08, F120 2.08, F125 2.10, F126 2.15, F121 2.20", "Zr22": "8 F at 2.07 to 2.14"}, "gap_eV": {"r²SCAN+rVV10": 5.56, "HSE06-D3(BJ)": 7.06}, "dipole_e_Å": 0.02, "positions_Å": "Zr21 5.99 9.62 17.95; Zr22 8.85 8.41 15.14; Zr26 12.36 7.21 17.04; Zr30 7.30 5.73 17.91; F141 6.92 10.15 19.50; F160 11.33 11.30 18.92"}, {"state": "ZrF₄(NH₃)", "formula": "ZrNH₃F₄", "bonded_neighbours_Å": {"Zr1": "F3 1.91, F5 1.92, F4 1.92, F2 1.92, N6 2.46"}, "bader_charges_e": {"Zr1": 2.76, "F2": -0.71, "F3": -0.71, "F4": -0.71, "F5": -0.71, "N6": -1.13}, "homo_lumo_gap_eV": {"r²SCAN+rVV10": 7.52, "HSE06-D3(BJ)": 8.75}, "positions_Å": "Zr1 7.90 7.49 7.75; F2 9.20 6.27 7.05; F3 6.46 6.28 8.14; F4 8.23 8.21 9.50; F5 7.04 8.66 6.49; N6 9.74 9.04 7.25; H7 9.46 9.73 6.57; H8 10.54 8.55 6.88; H9 10.04 9.54 8.08"}, {"state": "ZrF₄", "formula": "ZrF₄", "bonded_neighbours_Å": {"Zr1": "F5 1.90, F3 1.90, F2 1.90, F4 1.90"}, "bader_charges_e": {"Zr1": 2.75, "F5": -0.69}}]}, "run_times": ["r²SCAN+rVV10 relaxation in our DFT code, with the learned potential PET-MAD choosing the steps, 10 runs (160 to 169 atoms): 61 to 470 s each on 16 vCPUs (AMD EPYC, AMD EPYC 9755, Intel Xeon).", "r²SCAN+rVV10 single point in our DFT code, with a search for lower electronic states, 10 runs (160 to 169 atoms): 142 to 325 s each on 16 vCPUs (AMD EPYC, AMD EPYC 9755, Intel Xeon, Intel Xeon 6975P-C).", "search for low forms with the learned potential PET-MAD and D3(BJ), 5 runs (160 to 169 atoms): 2,609 to 4,687 s each on 16 vCPUs (AMD EPYC, Intel Xeon).", "search for low forms with the learned potential PET-MAD and D3(BJ) (165 atoms): 3,458 s on 32 vCPUs (AMD EPYC).", "rev-vdW-DF2 single point in our DFT code, with a search for lower electronic states, 4 runs (160 to 169 atoms): 96 to 187 s each on 16 vCPUs (AMD EPYC, AMD EPYC 9755).", "RPBE single point in our DFT code, with a search for lower electronic states, 4 runs (160 to 169 atoms): 77 to 146 s each on 16 vCPUs (AMD EPYC, AMD EPYC 9755, Intel Xeon).", "HSE06-D3(BJ) single point in our DFT code, with a search for lower electronic states, 2 runs (165 to 169 atoms): 23 to 34 s each on one H100.", "ωB97M-V single point in our DFT code, with a search for lower electronic states, 2 runs (165 to 169 atoms): 79 to 83 s each on one H100.", "a run of our DFT code that needed more memory (169 atoms): 2,481 s on 16 vCPUs (Intel Xeon).", "search for a molecule's low forms with the learned potential OrbMol-v2, 3 runs (5 to 9 atoms): 13 to 17 s each on 8 vCPUs (AMD EPYC, Intel Xeon).", "r²SCAN+rVV10 relaxation of a molecule in our DFT code, with the learned potential OrbMol-v2 choosing the steps, 3 runs (4 to 9 atoms): 15 to 38 s each on 16 vCPUs (AMD EPYC, Intel Xeon).", "r²SCAN+rVV10 single point of a molecule in our DFT code, with a search for lower electronic states, 3 runs (4 to 9 atoms): 36 to 86 s each on 8 vCPUs (AMD EPYC, Intel Xeon).", "rev-vdW-DF2 single point of a molecule in our DFT code, with a search for lower electronic states, 3 runs (4 to 9 atoms): 20 to 56 s each on 8 vCPUs (AMD EPYC, Intel Xeon).", "RPBE single point of a molecule in our DFT code, with a search for lower electronic states, 3 runs (4 to 9 atoms): 12 to 32 s each on 8 vCPUs (AMD EPYC, Intel Xeon).", "HSE06-D3(BJ) single point of a molecule in our DFT code, with a search for lower electronic states (4 atoms): 23 s on 8 vCPUs (AMD EPYC).", "ωB97M-V single point of a molecule in our DFT code, with a search for lower electronic states (4 atoms): 68 s on 8 vCPUs (AMD EPYC).", "HSE06-D3(BJ) single point in our DFT code, with a search for lower electronic states, 2 runs (160 atoms): 21 to 22 s each on one H200.", "ωB97M-V single point in our DFT code, with a search for lower electronic states, 2 runs (160 atoms): 59 to 61 s each on one H200.", "HSE06-D3(BJ) single point of a molecule in our DFT code, with a search for lower electronic states (9 atoms): 56 s on 16 vCPUs (AMD EPYC 9755).", "ωB97M-V single point of a molecule in our DFT code, with a search for lower electronic states (9 atoms): 110 s on 16 vCPUs (Intel Xeon).", "HSE06-D3(BJ) single point of a molecule in our DFT code, with a search for lower electronic states (5 atoms): 12 s on one H200.", "ωB97M-V single point of a molecule in our DFT code, with a search for lower electronic states (5 atoms): 14 s on one H200.", "r²SCAN+rVV10 single point of the bulk crystal in our DFT code, with a search for lower electronic states (30 atoms): 18 s on 16 vCPUs (AMD EPYC).", "rev-vdW-DF2 single point of the bulk crystal in our DFT code, with a search for lower electronic states (30 atoms): 11 s on 16 vCPUs (AMD EPYC).", "RPBE single point of the bulk crystal in our DFT code, with a search for lower electronic states (30 atoms): 10 s on 16 vCPUs (AMD EPYC).", "HSE06-D3(BJ) single point of the bulk crystal in our DFT code, with a search for lower electronic states (30 atoms): 23 s on one H200.", "ωB97M-V single point of the bulk crystal in our DFT code, with a search for lower electronic states (30 atoms): 36 s on one H200."]}